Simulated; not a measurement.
{"formula": "CuScOS", "space_group": "P4/nmm", "property": "effective masses", "method": {"name": "r²SCAN without spin–orbit coupling or phonons, as the bare bands' conductivity masses, averaged over each edge's carriers at 300 K", "program": "The DFT code and BoltzTraP2 26.3.1", "known_error": "In our tests against HSE06 with spin–orbit coupling, r²SCAN's mean masses were 8% off for the electrons of 12 semiconductors and 13% off for the holes of nine, which were mostly too light."}, "notes": ["A carrier's mass is the harmonic mean over directions.", "The distance to the next band is the least at one k-point, among the states within 0.1 eV of the edge.", "Coordinates of k are in the reciprocal axes of the conventional cell.", "The remaining notes are on the crystal's structure and ground state.", "r²SCAN puts Cu's and Ag's filled d levels too high, so such a compound's gap is typically 0.6 to 1.1 eV too narrow, and can close."], "caution": "Some of these results are doubtful; see the notes after them.", "structure": {"origin_choice": 2, "cell": {"a": 3.625, "c": 8.269}, "sites": [["Cu", "2a", 0.75, 0.25, 0], ["Sc", "2c", 0.25, 0.25, 0.3764], ["O", "2b", 0.75, 0.25, 0.5], ["S", "2c", 0.25, 0.25, 0.8123]], "relaxed_in": "r²SCAN", "starting_structure": "a calculated one from the Open Quantum Materials Database"}, "values": {"electron_mass_mₑ": 1.4, "electron_masses_by_direction_mₑ": {"in the ab plane": 1.5, "along c": 1.4}, "electron_density_of_states_mass_mₑ": 6.6, "effective_density_of_conduction_states_at_300_K_per_cm3": 4.3e+20, "conduction_bottom_at": "near k = (0.38, 0.38, 0.11)", "distance_to_the_next_conduction_band_eV": 0.0, "hole_mass_mₑ": 1.1, "hole_masses_by_direction_mₑ": {"in the ab plane": 0.82, "along c": 2.9}, "hole_density_of_states_mass_mₑ": 3.3, "effective_density_of_valence_states_at_300_K_per_cm3": 1.5e+20, "valence_top_at": "Γ", "distance_to_the_next_valence_band_eV": 0.0}, "ground_state": {"method": "r²SCAN", "program": "dft", "energy_above_hull_meV_per_atom": 82, "magnetic_order": "none"}, "notes_on_the_results": {"notes": ["Two bands meet at the valence top, to within 5 meV.", "HSE06 puts the conduction bottom at Γ, so the electrons' masses may differ from these."]}, "run_times": {"this_property": ["r²SCAN single point with band energies, 4 runs (8 atoms, 100 k-points): from 8 s (bands at 2 k-points) to 21 s (bands at 252 k-points) on 4 vCPUs (Intel Xeon), summing to 60 s.", "r²SCAN single point with band energies, 3 runs (8 atoms, 100 k-points): from 7 s (bands at 320 k-points) to 8 s (bands at 273 k-points) on 16 vCPUs (Intel Xeon), summing to 22 s.", "BoltzTraP2, band interpolation and Boltzmann transport (8 atoms, 5 bands, 801 irreducible k-points): 31 s on 4 vCPUs (Intel Xeon).", "Together these used 12 vCPU-minutes."]}}